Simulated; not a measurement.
{"formula": "Ga2Al4O9", "space_group": "P-3c1", "property": "Seebeck coefficient against doping and temperature", "of": {"carriers": "holes"}, "method": {"name": "Boltzmann equation at a constant relaxation time, on r²SCAN's bands with spin–orbit coupling", "program": "The DFT code and BoltzTraP2 26.3.1", "known_error": "In our only tests with gaps over 1 eV in r²SCAN, on three oxides and TiCoSb, whose gaps reach 2.2 eV, it fell short of all 14 measured coefficients, typically by a third. Our checks add no k-points between the lines that a note describes, so a value can occasionally be off by several times what they show, above all where many bands cross near an edge, as in a supercell."}, "notes": ["Each mass is that of one parabolic band with as many holes and the same conductivity or Seebeck coefficient.", "The values without an axis are for grains of all orientations side by side.", "While one sign of carrier conducts, the coefficient depends on how the relaxation time changes with energy, and not on its length. The second set of values has scattering in proportion to the density of states, which in doped crystals missed measurements by more, nearly always falling short, and sometimes had the wrong sign.", "Doping only moves the Fermi level in the static crystal's bands, which is crude at 10²¹ per cm³. Phonon drag and polarons are left out, and whether the crystal can be so doped or so heated isn't calculated.", "The remaining notes are on the crystal's structure and ground state.", "The gap in r²SCAN is typically 20 to 30% too narrow, by our tests."], "caution": "Some of these results are doubtful; see the notes after them.", "values": {"net_doping_per_cm3": [1e+18, 1e+19, 1e+20, 1e+21], "seebeck_coefficient_microvolt_per_K": {"300 K": [735, 537, 340, 156], "600 K": [815, 616, 418, 224], "900 K": [857, 659, 461, 264]}, "seebeck_coefficient_with_scattering_by_density_of_states_microvolt_per_K": {"300 K": [688, 490, 295, 122], "600 K": [773, 575, 377, 184], "900 K": [819, 620, 422, 226]}, "seebeck_coefficient_by_axis_microvolt_per_K": {"a": {"300 K": [740, 542, 346, 165], "600 K": [817, 619, 421, 225], "900 K": [854, 656, 458, 260]}, "c": {"300 K": [726, 527, 330, 139], "600 K": [810, 611, 413, 221], "900 K": [864, 665, 467, null]}}, "conductivity_over_relaxation_time_1e18_per_ohm_m_s": {"300 K": [0.0094, 0.093, 0.92, 8.2], "600 K": [0.0069, 0.069, 0.69, 6.5], "900 K": [0.0054, 0.054, 0.53, 5.1]}, "conductivity_over_relaxation_time_by_axis_1e18_per_ohm_m_s": {"a": {"300 K": [0.0091, 0.091, 0.9, 8.1], "600 K": [0.007, 0.07, 0.7, 6.7], "900 K": [0.0054, 0.054, 0.54, 5.2]}, "c": {"300 K": [0.0098, 0.098, 0.97, 8.3], "600 K": [0.0067, 0.067, 0.66, 6.1], "900 K": [0.0052, 0.052, 0.52, null]}}, "fermi_level_below_the_valence_band_top_eV": {"300 K": [-0.16, -0.1, -0.04, 0.03], "600 K": [-0.38, -0.26, -0.14, -0.01], "900 K": [-0.62, -0.45, -0.27, -0.08]}, "conductivity_mass_in_electron_masses": {"300 K": [3.0, 3.0, 3.1, 3.4], "600 K": [4.1, 4.1, 4.1, 4.4], "900 K": [5.3, 5.3, 5.3, 5.5]}, "seebeck_mass_in_electron_masses": {"300 K": [6.5, 6.5, 6.5, 6.5], "600 K": [6.0, 6.0, 6.0, 5.9], "900 K": [5.6, 5.6, 5.6, 5.5]}, "highest_power_factor_over_relaxation_time_1e10_W_per_m_K2_s": {"300 K": 20, "600 K": 32, "900 K": 36}, "doping_at_that_power_factor_per_cm3": {"300 K": 9e+20, "600 K": 1e+21, "900 K": 1e+21}, "seebeck_coefficient_at_that_power_factor_microvolt_per_K": {"300 K": 162, "600 K": 224, "900 K": 264}, "gap_of_these_bands_eV": 5.56}, "structure": {"cell": {"a": 4.835, "c": 13.152}, "sites": [["Ga", "4c", 0, 0, 0.1448], ["Al", "4d", "1/3", "2/3", 0.018], ["Al", "4d", "1/3", "2/3", 0.3142], ["O", "6f", 0.3159, 0, 0.25], ["O", "12g", 0.0275, 0.3713, 0.918]], "relaxed_in": "r²SCAN", "starting_structure": "a calculated one from the Alexandria database"}, "ground_state": {"method": "r²SCAN", "program": "dft", "energy_above_hull_meV_per_atom": 14, "magnetic_order": "none"}, "notes_on_the_results": {"notes": ["The bands have a gap of 5.56 eV, against a gap of 5.56 eV without spin–orbit coupling.", "The sums count the calculated bands' states within 1.2 eV of the band edges, with BoltzTraP2's limit on the Fermi function's argument (fd._FD_XMAX) set to 60. For the second set, our script finds the mean squared velocity at each energy in bins of 0.005 meV, on up to eight randomly shifted k-meshes.", "BoltzTraP2 interpolated the bands from 198 k-points that symmetry leaves distinct, and misses further points near the edges by about 1 meV. The crystal's lattice planes lie up to 13.2 Å apart, so each k-point near a band edge was put on a line of 12 across the zone, at right angles to those planes. As a check, the sums were repeated with lines of half as many, and with a Fourier series that is smoother from one line to the next, each time with other random shifts. That changes the given tables of Seebeck coefficients and conductivities by 5% or less, with a coefficient's size taken as at least 86 μV/K and at most 500. Any that it changes by over 5%, or doesn't give, is null, as is an axis's coefficient wherever its conductivity is. So is any mass or power factor that rests on one, or itself changes by over 10%, or whose best doping isn't settled.", "The highest power factor is sought among the dopings of 10¹⁷ to 10²¹ per cm³ that give the coefficient the carriers' own sign, and leave the Fermi level within 0.5 eV of the gap. At 600 and 900 K it is still rising at one of those limits."]}, "run_times": {"this_property": ["r²SCAN+SOC single point with band energies, 4 runs (30 atoms, 50 k-points): from 16 s (bands at 13 k-points) to 1.9 min (bands at 133 k-points) on 16 vCPUs, summing to 3.2 min.", "BoltzTraP2, band interpolation and Boltzmann transport, 3 runs (30 atoms, 20 bands): from 83 s (198 irreducible k-points) to 1.7 min (111 irreducible k-points) on 4 vCPUs (AMD EPYC), summing to 4.7 min.", "Together these used 70 vCPU-minutes."]}}